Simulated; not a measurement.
{"material": "amorphous Si₅₁Ge₂₅Sr₂₄ oxide", "nominal_atomic_percent": {"Ge": 9.06, "O": 63.77, "Si": 18.48, "Sr": 8.7}, "how_its_cells_were_made": "The learned potential PET-MAD-S 1.6 cooled 6 melts of about 99 atoms (starting temperature 3700 to 4200 K) at 82 to 92 K/ps, with its pressure corrected to DFT's, to 45% of their starting temperature, and then to 300 K in a few ps. VASP, in r²SCAN+rVV10 without spin, then relaxed each glass's atoms and volume at 0 K. Springs kept the hot anions from pairing. So fast a quench leaves more disorder than a real glass has, and the composition may really crystallise or unmix.", "cells": 6, "density": {"method": "The volume that VASP's r²SCAN+rVV10 gave after the learned potential's quench.", "known_error": "It was 4% from the measured density (root mean square) in 45 oxide glasses and dense films.", "g_per_cm3": 3.32}, "thermal_conductivity": {"method": "Calculated by the harmonic theory of Allen and Feldman, in r²SCAN+rVV10 without spin, by our plane-wave PAW DFT code. That relaxed each cell's atoms again at its volume, to 0.003 eV/Å, and found its force constants by perturbation theory, at 500 eV and Γ. They were interpolated to 4×4×4 wavevectors, with the long-ranged forces of the Born charges. A mode's diffusivity sums its couplings to the others by the heat flux, and we gave that sum's delta function a Gaussian's standard deviation of 1.2 to 1.3 meV, which is four spacings of the lower half of the modes. The modes have Bose–Einstein statistics, and the structure is frozen at every temperature. Anharmonicity, the long free paths of sound waves, any electrons' heat and a film's interfaces are left out.", "known_error": "It usually reads low, and it failed its check on films. For about 55 bulk oxide glasses at room temperature, it gave a median 0.8 of the measured value, and 0.65 to 1.1 for eight in ten. About a quarter of those were measured as diffusivities, which we multiplied by our own heat capacities. For 19 oxide and nitride films the median was 0.8 too, but that range was 0.5 to 1.6, and it predicted the changes between one laboratory's films no better than assuming none. In–Zn and In–Ga–Zn oxides read 0.45 to 0.75, and no oxide of Hf or Zr could be checked. Other temperatures are nearly unchecked, and the cold values can be much lower still, as Si₃N₄'s was at 100 K.", "numerical_tests": "In tests on three to fourteen oxide cells each, other k-points, a higher cutoff or HSE06 moved the value at 300 K by under 2%. Twice the atoms moved Al₂O₃'s by 2%, and SiO₂'s by −1 ± 8%. VASP's force constants, with our own sum, agreed within 3% in two cells.", "cautions": ["Some of these results are doubtful; see the notes after them."], "at_300_k_w_per_m_k": 0.622, "its_standard_error_over_the_cells": 0.02, "by_cell_at_300_k_w_per_m_k": {"1": 0.572, "2": 0.593, "3": 0.657, "4": 0.608, "5": 0.613, "6": 0.689}, "thermal_diffusivity_at_300_k_mm2_per_s": 0.333, "by_temperature_w_per_m_k": {"100 K": 0.365, "150 K": 0.47, "200 K": 0.539, "250 K": 0.587, "300 K": 0.622, "400 K": 0.67, "500 K": 0.7, "600 K": 0.719}, "notes_on_the_results": {"cautions": ["In cell 1, some interpolated modes away from Γ are imaginary, and are left out."]}}, "minimum_thermal_conductivity": {"method": "Cahill and Pohl's formula, for comparison, with the speeds of sound from Voigt's averages of VASP's r²SCAN+rVV10 elastic constants. For those a learned potential proposed how the ions follow a strain.", "known_error": "For about 75 oxides and nitrides, the value at 300 K was a median 1.0 times the measured one, and 0.7 to 1.6 for eight in ten. Such cells' Young's moduli average about a fifth under the measured ones, so the speeds are probably a tenth low.", "longitudinal_and_transverse_speeds_km_per_s": [4.87, 2.76], "at_300_k_w_per_m_k": 0.87, "at_high_temperature_w_per_m_k": 0.96}, "thermodynamics": {"method": "Our harmonic sums over the same r²SCAN+rVV10 modes of our DFT code, at constant volume.", "known_error": "They weren't checked against measurements. They leave out anharmonicity, expansion, the glass transition and the configurational entropy.", "heat_capacity_j_per_g_k": {"100 K": 0.237, "150 K": 0.347, "200 K": 0.434, "250 K": 0.504, "300 K": 0.561, "400 K": 0.644, "500 K": 0.699, "600 K": 0.735}, "vibrational_entropy_at_300_k_j_per_k_and_mole_of_atoms": 17.8, "zero_point_energy_mev_per_atom": 87.4}, "vibrations": {"method": "Our sums over the same harmonic r²SCAN+rVV10 modes and Allen–Feldman diffusivities of our DFT code, with the cells pooled. A participation ratio is 1 where all atoms share a mode's energy equally.", "known_error": "They weren't checked against measurements. In four cells of various glasses, VASP's wavenumbers agreed within about 5 cm⁻¹ (root mean square). So small a cell describes the lowest band poorly, and overstates a localised mode's participation ratio.", "columns": ["per cent of the modes", "their mean diffusivity in mm²/s", "per cent of the conductivity at 300 K", "their mean participation ratio at Γ", "per cent of the infrared intensity at Γ, by the Born charges of every cell"], "by_wavenumber_per_cm": {"0 to 100": [9.3, 0.641, 26.7, 0.27, 0.7], "100 to 200": [16.2, 0.448, 31.3, 0.35, 2.7], "200 to 300": [13.6, 0.311, 17.0, 0.41, 4.6], "300 to 400": [12.6, 0.251, 11.4, 0.38, 6.7], "400 to 500": [10.3, 0.206, 6.6, 0.34, 9.2], "500 to 600": [6.6, 0.126, 2.2, 0.21, 5.0], "600 to 700": [5.3, 0.106, 1.2, 0.18, 4.6], "700 to 800": [5.6, 0.108, 1.0, 0.14, 8.2], "800 to 900": [4.6, 0.075, 0.5, 0.08, 11.2], "900 to 1000": [5.4, 0.114, 0.6, 0.11, 18.5], "1000 to 1100": [7.3, 0.197, 1.1, 0.16, 22.2], "1100 to 1200": [2.9, 0.171, 0.3, 0.1, 6.1], "1200 to 1300": [0.2, 0.048, 0.0, 0.02, 0.3]}}, "dielectric_response": {"method": "Perturbation theory in r²SCAN+rVV10 by our DFT code, on a shifted 2×2×2 mesh, with the ions' part from the harmonic modes at Γ. One soft mode can dominate that part in a cell, so these are medians over every cell.", "known_error": "These weren't themselves checked against measurements. In 356 oxide cells both constants were a median 2% above those of a method in VASP, whose static constant erred by about 25% against measured oxides. That one was 1.6 to 1.8 times too high for five of nine films with much La or Zr, and only 0.4 to 0.6 of the four highest measured constants, those of Nb₂O₅, SrTa₂O₆, LaLuO₃ and a bismuth borate.", "electronic_dielectric_constant": 2.55, "static_dielectric_constant": 6.74, "mean_born_charges_e": {"Ge": 3.24, "O": -1.71, "Si": 3.16, "Sr": 2.42}}, "run_times": ["r²SCAN+rVV10 relaxation, perturbation theory with a field and Allen–Feldman sums in our DFT code, 6 runs (97 to 102 atoms): 495 to 629 s each on 16 vCPUs (AMD EPYC)."]}